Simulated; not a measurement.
{"formula": "La7FeBr12", "space_group": "R-3", "property": "band gap", "method": {"name": "HSE06, without phonons or spin–orbit coupling", "program": "dft", "known_error": "In our tests on 44 magnetic insulators of 3d metals, HSE06 missed the measured gap, mostly an edge of absorption, by 0.7 eV on average, and was usually too wide."}, "notes": ["Whether the gap is direct is judged in the zone of the magnetic cell, which is twice as large as the crystal's primitive cell and folds its bands.", "HSE06 can hold up moments and open a false gap in a compound that is really a metal, as many with one d electron or a mixed valence are.", "The remaining notes are on the crystal's structure and ground state.", "r²SCAN+rVV10 can choose the wrong magnetic order, or give one to a crystal that really has none."], "caution": "The crystal's structure or ground state is in some doubt; see the notes after the results.", "structure": {"cell": {"a": 15.275, "c": 10.163}, "sites": [["La", "3a", 0, 0, 0], ["La", "18f", 0.0427, 0.1626, 0.3378], ["Fe", "3b", 0, 0, 0.5], ["Br", "18f", 0.0257, 0.5881, 0.1627], ["Br", "18f", 0.0507, 0.1912, 0.8486]], "relaxed_in": "r²SCAN+rVV10", "starting_structure": "a calculated one from the Alexandria database"}, "values": {"band_gap_eV": 0.62, "gap_type": "direct", "least_direct_gap_eV": 0.62}, "ground_state": {"method": "r²SCAN+rVV10", "program": "dft", "energy_above_hull_meV_per_atom": 44, "band_gap_eV": 0.36, "magnetic_order": "antiferromagnetic", "kind_of_order_is_decided_in_this_method": false}, "notes_on_the_results": {"notes": ["The remaining notes are on the crystal's structure and ground state.", "The magnetic order is undecided, since the states that were compared may fill their orbitals differently."]}, "run_times": {"this_property": ["HSE06 single point with band energies, 2 runs (40 atoms, 4 k-points, bands at 6 k-points, spin-polarised): 5.6 to 5.9 min each on 32 vCPUs (Intel Xeon).", "PBEsol+U single point, 6 runs (40 atoms, 4 k-points, spin-polarised): 9 to 29 s each on 16 vCPUs (AMD EPYC), summing to 96 s.", "PBEsol+U search for the lowest filling of the orbitals (40 atoms, 4 k-points, spin-polarised, light settings): 2.0 min on 16 vCPUs (AMD EPYC).", "Together these used 7.1 vCPU-hours."]}}